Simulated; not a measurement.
{"formula": "InSiP3", "space_group": "Pnma", "property": "relaxed structure and formation energy", "method": {"name": "r²SCAN", "program": "dft", "known_error": "On compounds other than oxides and halides in our tests, it missed measured formation enthalpies by 0.06 eV per atom and volumes by 1.6% on average. Its competing phases and elements may have used one too. Put on one zero, their energies agreed within 0.13 meV per atom in nine of ten, but about one magnetic run in fifty ended in another state."}, "notes": ["A learned potential took the relaxation's first steps, and DFT finished it. No distortion of lower symmetry was looked for, except any that an order of spins or orbitals brings, so the crystal may be unstable against one.", "The hull is built from a list of measured and predicted phases of these elements, in the same method. Most of those were relaxed by a learned potential and then loosely by DFT, which in a few left the potential's cell as it was.", "A label such as P1 counts that element's sites, in the structure's order.", "Our list of phases has no other structure of this formula, so none was compared."], "caution": "Some of these results are doubtful; see the notes after them.", "structure": {"cell": {"a": 6.124, "b": 10.182, "c": 6.58}, "sites": [["In", "4a", 0, 0, 0], ["Si", "4c", 0.0005, 0.25, 0.4199], ["P", "4c", 0.1296, 0.25, 0.1011], ["P", "8d", 0.0968, 0.0665, 0.5927]], "relaxed_in": "r²SCAN", "before_relaxation": {"source": "a calculated one from the Alexandria database", "space_group": "Pnma", "cell": {"a": 6.155, "b": 10.217, "c": 6.635}, "sites": [["In", "4a", 0, 0, 0], ["Si", "4c", 0.001, 0.25, 0.4185], ["P", "4c", 0.1302, 0.25, 0.1007], ["P", "8d", 0.0961, 0.0665, 0.5929]]}}, "values": {"formation_energy_eV_per_atom": -0.227, "energy_above_hull_meV_per_atom": 19, "cohesive_energy_eV_per_atom": 3.67, "band_gap_eV": 0.17, "gap_is_direct": false, "least_direct_gap_eV": 0.65, "density_g_per_cm3": 3.82, "volume_Å3_per_atom": 20.51, "magnetic_order": "none", "dimensions_of_bonding": 3, "is_polar": false, "nearest_neighbours_Å": {"P–P": 2.17, "Si–P": 2.24, "In–P": 2.63}, "neighbours": {"In": "6 P (2 at 2.63, 2 at 2.75 and 2 at 2.83 Å) [InP₆ octahedron, angles 85 to 95°]", "Si": "4 P (1 at 2.24, 2 at 2.26 and 1 at 2.28 Å) [SiP₄ tetrahedron]", "P1": "2 Si at 2.24 and 2.28 Å (114° apart) and 2 In at 2.75 Å", "P2": "1 P at 2.17 Å, 1 Si at 2.26 Å (P–P–Si 95°) and 2 In at 2.63 and 2.83 Å"}, "shortest_distances_of_other_pairs_Å": {"In–Si": 3.76, "Si–Si": 3.79}, "lowest_mixture_of_other_formulas": [{"formula": "SiP2", "space_group": "Pbam", "share_of_atoms": 0.6, "formation_energy_eV_per_atom": -0.158, "structure_is_from": "the Materials Project"}, {"formula": "InP", "space_group": "F-43m", "share_of_atoms": 0.4, "formation_energy_eV_per_atom": -0.378, "structure_is_from": "the Materials Project"}], "energy_above_that_mixture_meV_per_atom": 19}, "notes_on_the_results": {"notes": ["With a gap as narrow as this crystal's, r²SCAN can put the wrong valley lowest, as it does in Ge.", "Through its 6 P, In shares corners with 6 In (In–P–In 111 to 136°) and 8 Si. Through its 4 P, Si shares corners with 8 In and 2 Si (Si–P–Si 114°).", "The formation energy is relative to tetragonal In, diamond Si and black P (measured enthalpies usually start from red P or else from white P, which lies higher).", "The relaxed crystal is itself among the listed phases, one built by analogy.", "No moments survive from a start with parallel spins.", "The band gap is indirect, from Γ to the zone-boundary point k = (0.5, 0, 0.5). The least direct gap lies at a point near k = (0.15, 0, 0.11). Here k is in the reciprocal axes of the conventional cell.", "In r²SCAN, a gap as narrow as this crystal's is often half the real one, or less."]}, "run_times": {"relaxation_and_ground_state": ["The learned potential PET-MAD, first guess at the structure, which DFT may not use (20 atoms): 17 s on 4 vCPUs (AMD EPYC).", "r²SCAN single point, 4 runs (20 atoms): from 9 s (36 k-points, light settings) to 27 s (90 k-points) on 4 vCPUs (AMD EPYC), summing to 75 s.", "r²SCAN relaxation (20 atoms, 48 k-points, 7 steps): 17 s on 16 vCPUs (AMD EPYC).", "r²SCAN single point with band energies, 5 runs (20 atoms, 75 k-points): from 7 s (bands at 10 k-points) to 18 s (bands at 88 k-points) on 16 vCPUs (AMD EPYC), summing to 51 s.", "Together these used 24 vCPU-minutes."]}}